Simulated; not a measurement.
{"formula": "CeOsSi", "space_group": "P4/nmm", "property": "plasma frequency and Fermi velocity", "method": {"name": "r²SCAN", "program": "The DFT code and BoltzTraP2 26.3.1", "known_error": "In our tests on 28 metals, its plasma frequencies missed the measured ones by 13% in the median and were mostly too high, most of all in the magnets Fe and FeSn, at 1.7 and 2.6 times the measured."}, "notes": ["BoltzTraP2 interpolated the bands from 1360 irreducible k-points. The sums over the Fermi surface are at 300 K, without spin–orbit coupling. The plasma frequency is Drude's, unscreened. All electrons are taken to have one mean free path λ, which isn't calculated. Correlations that make electrons heavier are left out.", "These are the figures of the magnetic order that is given, and can change much with that order.", "Where Ce's 4f states lie at the Fermi level, their correlation can make the real velocity and plasma frequency far lower.", "The remaining notes are on the crystal's structure and ground state.", "A real form can lie above another if it is made at high pressure or temperature. DFT can also misrank two forms, as r²SCAN puts rutile above anatase, and hcp Co above bcc.", "r²SCAN leaves the 4f electron of trivalent Ce at the Fermi level, which can make an insulator a metal. A partly filled 4f shell has several states in r²SCAN, and a calculation can end in one that is up to 0.1 eV per atom above the lowest.", "r²SCAN can give a metal moments that are too large, or that the real one lacks, and can choose the wrong order."], "caution": "The crystal's structure or ground state is in some doubt; see the notes after the results.", "structure": {"origin_choice": 2, "cell": {"a": 4.215, "c": 6.901}, "sites": [["Ce", "2c", 0.25, 0.25, 0.3181], ["Os", "2a", 0.75, 0.25, 0], ["Si", "2c", 0.25, 0.25, 0.8224]], "relaxed_in": "r²SCAN", "starting_structure": "a measured one from the Crystallography Open Database"}, "values": {"plasma_frequency_eV": 2.22, "rms_fermi_velocity_1e5_m_per_s": 2.04, "resistivity_times_mean_free_path_1e-16_ohm_m2": 22.7, "lowest_plasma_frequency_eV": 2.02, "highest_plasma_frequency_eV": 2.31, "resistivity_times_mean_free_path_along_best_axis_1e-16_ohm_m2": 20.7, "resistivity_times_mean_free_path_along_worst_axis_1e-16_ohm_m2": 28.2}, "ground_state": {"method": "r²SCAN", "program": "dft", "energy_above_hull_meV_per_atom": 19, "magnetic_order": "antiferromagnetic", "kind_of_order_is_decided_in_this_method": false}, "notes_on_the_results": {"notes": ["The plasma frequency is 2.31 eV in the ab plane and 2.02 along c, with a root mean square of 2.22. On their own k-mesh, these sums have 0.92 states per eV and atom at the Fermi level.", "The resistivity times λ is 20.7 × 10⁻¹⁶ Ω m² in the ab plane and 28.2 along c, with a harmonic mean of 22.7.", "The remaining notes are on the crystal's structure and ground state.", "The crystal lies 19 meV per atom above another structure of this formula, one from Alexandria in space group Pnma.", "The magnetic order is undecided, since the lowest states are too close to rank with confidence."]}, "run_times": {"this_property": ["r²SCAN single point with band energies, 11 runs (12 atoms, 392 k-points, spin-polarised): from 57 s (bands at 44 k-points) to 1.7 min (bands at 576 k-points) on 16 vCPUs (AMD EPYC), summing to 14 min.", "BoltzTraP2, band interpolation and Boltzmann transport, 5 runs (12 atoms, 24 bands): from 5 s (44 irreducible k-points) to 19 s (1,360 irreducible k-points) on 4 vCPUs (Intel Xeon), summing to 42 s.", "Together these used 3.7 vCPU-hours."]}}